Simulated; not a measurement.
{"formula": "UB2", "space_group": "P6/mmm", "property": "relaxed structure and ground state", "method": {"name": "vdW-DF2", "program": "VASP 6.6.1", "in_general": "The crystal is relaxed with density functional theory in VASP, a plane-wave PAW code, using vdW-DF2, a nonlocal van der Waals functional, with spin. DFT starts from a learned potential's guess (PET-MAD or PET-OMat) where that lies near the starting structure, and from the starting structure too where the guess goes far. A few collinear magnetic orders are tried wherever a moment survives, and the relaxation keeps the starting symmetry unless such an order lowers it. All this is at 0 K, for perfectly ordered crystals, without zero-point energy, spin–orbit coupling or a Hubbard U. VASP gives the energies, forces and stresses, and our own optimiser moves the atoms and the cell, with the stress corrected for the finite cutoff.", "caveats": ["The moments on uranium are the spins alone, without the orbital moment, which opposes the spin and is usually as large or larger. The real moments on uranium, and their order, may be quite different, and in many such metals they vanish.", "Spin–orbit coupling, which is left out, splits the 5f bands of uranium, and DFT can miss strong correlation in them, so the real states at the Fermi level may be quite different.", "A partly filled f shell can have several states, which VASP didn't search, so this one may not be the lowest. We haven't tested this functional against measurements on such crystals."]}, "notes": ["The moments on uranium are the spins alone, without the orbital moment, which opposes the spin and is usually as large or larger. The real moments on uranium, and their order, may be quite different, and in many such metals they vanish.", "Uranium has no stable isotope, so this crystal is radioactive.", "A partly filled f shell can have several states, which VASP didn't search, so this one may not be the lowest. We haven't tested this functional against measurements on such crystals."], "caution": "Some of these results are doubtful; see the notes after them.", "structure": {"cell": {"a": 3.161, "c": 4.158}, "sites": [["U", "1a", 0, 0, 0], ["B", "2d", "1/3", "2/3", 0.5]], "relaxed_in": "vdW-DF2", "starting_structure": "a measured one from the Crystallography Open Database", "before_relaxation": {"space_group": "P6/mmm", "cell": {"a": 3.13, "c": 3.989}, "sites": [["U", "1a", 0, 0, 0], ["B", "2d", "1/3", "2/3", 0.5]]}}, "values": {"volume_Å3_per_atom": 12.0, "density_g_per_cm3": 11.98, "formation_energy_eV_per_atom": -0.52, "band_gap_eV": 0.0, "magnetic_order": "ferromagnetic", "net_spin_moment_μB_per_formula_unit": 1.05, "largest_atomic_spin_moment_μB": 0.92}, "measured": ["Measured at an unlisted temperature: a = 3.130 Å and c = 3.989 Å (Toth et al., Monatshefte für Chemie - Chemical Monthly, 1961; COD 1510847). The relaxed volume is 6.3% larger."], "notes_on_the_results": {"notes": ["Relaxed UB₂: space group P6/mmm, 3 atoms in the primitive cell, 12.00 Å³ per atom, 11.98 g/cm³", "Neighbours: U has 12 B at 2.77 Å and 6 U at 3.16 Å. B has 3 B at 1.83 Å and 6 U at 2.77 Å.", "Formation energy: −0.520 eV per atom, from α-U (space group Cmcm) and α-rhombohedral B (space group R-3m).", "Magnetism: undecided, since the lowest states are too close to rank with confidence. One has opposed spins and no net moment, and the results here are for another, which is ferromagnetic, with a net moment of 1.05 μB per formula unit (μ₀M = 0.341 T). The moments within atomic spheres, whose radii are about 0.4 of each atom's shortest bond and so grow with it, are U 0.92 μB. DFT often gives a metal weak moments that the real one lacks, so these may not be real.", "No state is clearly lower than this one, of those found from nine collinear starts. On the structure relaxed from parallel spins, rougher runs with fewer k-points give the states these energies in meV per U, by the share of U–U pairs that are opposed: parallel, 0; none at 3.16 Å and all at 4.15 Å (0.7 μB on U), +3.3; 1/3 at 3.16 Å and all at 4.15 Å (0.4 μB on U), +5.0; 1/3 at 3.16 Å and none at 4.15 Å (0.5 μB on U), +5.1. With each relaxed and with the full k-points, the best other state lies 1.1 meV per U lower. That is within these runs' error, and here parallel spins are shown. The list leaves out further states, from +6.4 up.", "Band gap (vdW-DF2): none, so it is a metal. The density of states at the Fermi level, averaged over about 0.1 eV, is 1.40 per eV per atom. Its spin polarisation is 44%, in favour of the majority spin. Spin–orbit coupling, which is left out, splits the 5f bands of uranium, and DFT can miss strong correlation in them, so the real states at the Fermi level may be quite different."]}, "run_times": {"this_calculation": ["VASP, vdW-DF2 single point, 14 runs: from 14 s (3 atoms, 800 k-points, light settings) to 12 min (12 atoms, 1,512 k-points, spin-polarised) on 16 vCPUs, summing to 33 min.", "The learned potential PET-OMat, finite-difference Hessian to precondition DFT's relaxation, 5 runs: from 10 s to 12 s (both of those: 3 atoms) on 4 vCPUs (AMD EPYC), summing to 53 s.", "VASP, vdW-DF2 relaxation, 5 runs (spin-polarised, 3 steps): from 86 s (3 atoms, 700 k-points) to 5.5 min (6 atoms, 3,024 k-points) on 16 vCPUs (AMD EPYC), summing to 19 min.", "VASP, vdW-DF2 single point with band energies (3 atoms, 6,048 k-points, bands at 255 k-points, spin-polarised): 1.9 min on 16 vCPUs (Intel Xeon).", "Together these used 14 vCPU-hours."]}}